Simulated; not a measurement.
{"formula": "Ba3AsBr2", "space_group": "Immm", "property": "electric field gradients and quadrupole couplings", "method": {"name": "r²SCAN+rVV10", "program": "dft", "known_error": "In our tests on 74 crystals, 83 quadrupole couplings of various elements lay typically 10% from the measured ones, and within 25% four times in five, though small ones can be far off."}, "notes": ["The gradients are for atoms at rest. Vzz is the tensor's principal value of largest size. A coupling is the size of eQVzz/h, for the isotope's tabulated quadrupole moment Q (Stone, IAEA, INDC(NDS)-0833, 2021). A site's number counts its element's sites in the structure's order."], "caution": "Some of these results are doubtful; see the notes after them.", "values": {"sites": {"Ba1": {"Vzz_1e21_V_per_m2": -17.6, "asymmetry": 0.0, "isotope": "137Ba", "quadrupole_coupling_size_MHz": 100, "highest_NQR_line_MHz": 50.2}, "Ba2": {"Vzz_1e21_V_per_m2": 6.64, "asymmetry": 0.76, "isotope": "137Ba", "quadrupole_coupling_size_MHz": 37.9, "highest_NQR_line_MHz": 20.7}, "As": {"Vzz_1e21_V_per_m2": 3.21, "asymmetry": 0.99, "isotope": "75As", "quadrupole_coupling_size_MHz": 24.2, "highest_NQR_line_MHz": 13.9}, "Br": {"Vzz_1e21_V_per_m2": 1.09, "asymmetry": 0.3, "Vzz_axis": "along a", "isotope": "79Br", "quadrupole_coupling_size_MHz": 8.12, "highest_NQR_line_MHz": 4.12}}}, "structure": {"cell": {"a": 4.721, "b": 6.598, "c": 14.028}, "sites": [["Ba", "2a", 0, 0, 0], ["Ba", "4i", 0, 0, 0.346], ["As", "2d", 0.5, 0, 0.5], ["Br", "4j", 0.5, 0, 0.1689]], "relaxed_in": "r²SCAN+rVV10", "starting_structure": "a calculated one from the Alexandria database"}, "ground_state": {"method": "r²SCAN+rVV10", "program": "dft", "energy_above_hull_meV_per_atom": 5, "magnetic_order": "none"}, "notes_on_the_results": {"notes": ["By Löwdin's projections, Br's p orbital along the axis of Vzz holds 1.78 electrons, and the two across it 1.78 each on average. These counts move charge from anions to cations, so they compare only between sites with like neighbours, and to about 0.03 electron. In our tests an imbalance of under 0.2 electron followed the gradient poorly.", "At Ba1, Ba2 and As, a coarser mesh of k-points may change the gradient by up to a quarter, or by 0.04 × 10²¹ V/m² where it is small.", "Where the asymmetry is near 1, Vzz's sign and axis say little.", "The remaining notes are on the crystal's structure and ground state.", "The crystal lies 5 meV per atom above another structure of this formula, one built by analogy with a form of Ba₃AsI₂, in space group C2/m."]}, "run_times": {"this_property": ["r²SCAN+rVV10 single point with electric field gradients, 2 runs (6 atoms): 12 s (960 k-points) and 29 s (2,000 k-points) on 16 vCPUs (Intel Xeon).", "r²SCAN+rVV10 single point (6 atoms, 432 k-points): 36 s on 4 vCPUs (Intel Xeon).", "Together these used 13 vCPU-minutes."]}}